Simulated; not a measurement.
{"formula": "Pd8Pt2Al", "space_group": "C2/m", "property": "optical response and colour of a metal", "method": {"name": "r²SCAN", "program": "dft", "known_error": "In our tests on 21 metals, its reflectance near 633 nm missed the measured one by 4 percentage points in the median, but by 19 to 28 in copper, TiN and AuAl₂, and in an earlier test by 38 in VN."}, "notes": ["The spectrum is that of independent particles, without local fields or spin–orbit coupling. The free electrons' damping isn't calculated, but taken as 0.1 eV. The transitions between bands are smeared by 0.1 eV, and their lifetimes, which would smooth peaks and dips, are left out.", "A reflectance is a flat surface's at normal incidence, and the colour is that of its mirror reflection in daylight. They and ε are means over polarisations. The film is free-standing and has that mean ε, and the sunlight is AM1.5G. The sphere is far smaller than the wavelength, and a value for a range is a mean over photon energy.", "The lowest plasmon is taken as the first energy at which ε₁ rises through zero with an ε₂ under 2, or under 5 if that zero is sharp."], "structure": {"cell": {"a": 14.044, "b": 3.911, "c": 6.133, "beta": 104.99}, "sites": [["Pd", "4i", 0.089, 0, 0.4431], ["Pd", "4i", 0.1798, 0, 0.9081], ["Pd", "4i", 0.3665, 0, 0.8256], ["Pd", "4i", 0.4558, 0, 0.269], ["Pt", "4i", 0.2753, 0, 0.368], ["Al", "2a", 0, 0, 0]], "relaxed_in": "r²SCAN", "starting_structure": "a calculated one from the Alexandria database"}, "values": {"unscreened_plasma_energy_of_free_electrons_eV": 4.12, "least_unscreened_plasma_energy_over_polarisations_eV": 3.8, "polarisation_of_plasmon_and_onset": "in the direction in which the crystal conducts best", "lowest_plasmon_eV": null, "interband_onset_eV": null, "reflectance_percent": {"450 nm": 64, "550 nm": 69, "633 nm": 72, "650 nm": 73}, "permittivity_at_633_nm": {"ε1": -17, "ε2": 19}, "interband_ε2": {"0.5 eV": 151, "0.75 eV": 85, "1 eV": 55, "1.25 eV": 41, "1.5 eV": 30, "2 eV": 19, "3 eV": 11, "5 eV": 4.7}, "plasmonic_quality_−ε1/ε2_at_633_nm": 0.85, "colour_CIELAB": {"L*": 87, "a*": 1, "b*": 4, "C*": 4}, "sunlight_absorbed_by_an_opaque_piece_percent": 26, "daylight_through_a_10_nm_film_percent": 22, "width_of_hyperbolic_range_eV": 0.0, "absorption_of_a_small_sphere_in_water_um2_per_um3": {"400 to 700 nm": 15, "700 to 1350 nm": 2.8}, "mean_interband_ε2_from_800_to_2500_nm": 65}, "ground_state": {"method": "r²SCAN", "program": "dft", "energy_above_hull_meV_per_atom": 8, "magnetic_order": "none"}, "notes_on_the_results": {"notes": ["The free electrons' plasma energy is 4.12 eV (4.3 along b, 4.2 at 31° from c and 3.8 at 16° from a). The plasmon is given for light polarised in the direction in which the crystal conducts best. That polarisation's ε₁ first rises through zero at 7.15 eV, but with an ε₂ of 3.0 that is too damped to count as a plasmon. With such a loss a zero counts only if its width is under a fifth of its energy, and this one's width is more than that energy. That polarisation has no plasmon up to 24 eV.", "For light polarised in the direction in which the crystal conducts best, the ε₂ of the transitions between bands is already over 1 at 0.3 eV, the lowest energy that is looked at, so no onset is given.", "At 633 nm, depending on the polarisation, the reflectance runs from 71 to 74%, a contrast of 3 points.", "The absorption of a small sphere of it in water has no strong, clear peak between 0.5 and 5 eV, but rises to 102 μm² per μm³ by 5 eV. The sphere's plasmon needs ε₁ near −3.5 and a small ε₂.", "From 7.15 eV to 7.36 eV, ε₁ is negative for one polarisation and positive for another. But to count as hyperbolic it has to be larger in size than ε₂ in both, and no such range is 0.05 eV wide. Within that stretch it comes nearest at 7.29 eV, where ε is −0.08 + 2.8i nearly perpendicular to the bc plane and 0.08 + 2.9i along b."]}, "run_times": {"this_property": ["r²SCAN single point with independent-particle optics (11 atoms, 392 k-points, 196-point k-mesh for the optics, 193 bands, k·p interpolation between the k-points): 78 s on 16 vCPUs (AMD EPYC)."]}}